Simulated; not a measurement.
{"material": "amorphous SiO₂/largely crystalline HfO₂ with an oxide layer of 75% Th and 25% Mg", "family": "dipole layers between amorphous silica and largely crystalline hafnia", "design": {"dopant": "Th", "codopant": "Mg", "share": 25}, "added_cations_1e14_per_cm2": {"Mg": 1.81, "Th": 5.44}, "method": "Learned potentials made this structure. NEP89 quenched the two films, and PET-MAD relaxed them, and then, with every mass set to 25 u, melted the middle of the stack at 5000 K, held it at 3200 K for 4.5 ps, cooled it to 1400 K in 9 ps and then to 100 K, and relaxed it. r²SCAN at 500 eV (PAW, Γ point, dipole correction) then relaxed it for up to 12 steps, towards 0.12 eV/Å. Atoms tagged 0 stayed where the potentials put them, and those tagged 2 moved as one body. The undoped stacks' and crystalline oxides' values were calculated beforehand in the DFT code, with the same PAW files. A threshold shift is the vacuum step of a blank, which is the same stack with a layer of HfO₂, less this stack's.", "check_against_measurements": "This method missed its check: for six elements, differences between mean shifts were 0.32 V off, where 0.25 was allowed and predicting no change gives 0.44. That supports a large change's direction, and not its size. The other quantities are unchecked. No measured shift was compared for Th.", "limits": "There is no silicon channel, gate metal or fixed charge, and the layer was put at the interface by hand. The potentials have no explicit long-range electrostatics. PET-MAD's energies favour large dipoles more than r²SCAN's do, so it probably exaggerates differences between layers. The slab's free faces can set its gap. The melt's height is fixed by an assumed volume for each oxide, which the added thickness mostly repeats.", "note": "This is one small glass. Its step scatters from glass to glass by 0.6 to 1.2 V, depending on the layer, so only the mean of many is a prediction. A state's shares are as the DFT code divides it among the atoms, and another division would give other shares.", "zero_of_the_shifts": "The blank only adds HfO₂ to HfO₂, which should shift nothing, yet its vacuum step lies 0.26 ± 0.05 V from that of the stack with no layer, for an unknown cause. So the zero of these shifts is unsure by about that much, and those from the blank were mostly more negative than the measured ones.", "threshold_shift_of_all_cells_V": {"mean": -0.426, "standard_error": 0.066, "cells": 126, "mean_from_the_stack_with_no_layer": -0.151}, "r2SCAN": {"vacuum_step_hafnia_less_silica_eV": -1.881, "slab_gap_eV": 4.063, "highest_filled_state_shares": {"Si": 0.02, "O": 0.95, "Hf": 0.0, "Th": 0.02, "Mg": 0.0}, "lowest_empty_state_shares": {"Si": 0.0, "O": 0.38, "Hf": 0.6, "Th": 0.02, "Mg": 0.0}, "threshold_shift_V": -0.14, "largest_force_left_eV_per_angstrom": 0.349, "dopants": {"Mg": {"effective_coordination_number": 4.29, "oxygen_bond_angstrom": 2.063, "share_of_its_oxygens_on_Si": 0.22, "share_of_its_oxygens_on_Hf": 0.56}, "Th": {"effective_coordination_number": 5.81, "oxygen_bond_angstrom": 2.352, "share_of_its_oxygens_on_Si": 0.6, "share_of_its_oxygens_on_Hf": 0.4}}, "Si_O_Si_bridges": 39, "oxygens_on_one_Si": 18, "O_O_bonds": 0}, "structure_from_the_learned_potentials": {"cell_angstrom": [10.5, 10.5, 30.0], "elements": "Si O Si O Si O Si Si O O O Si O Si O O O Si O O O O Si O Si O O O O Si O O O O O O Si Si Si Si Si O O O O O Si O O O O O O O O O Si O O O Si Si O O O Si O Si O O Si Si O O Hf Hf O O Hf O Hf O O O O Hf Hf O Hf O Hf O O Hf O O O O O Hf O Hf O O O O Hf O O O O Hf O O Hf O O Hf Hf O O Hf O Hf Hf O Hf O O O Hf O O O Hf O O O O O O Hf Hf O Th O O O Mg O O O O Mg O Th O Th O Th O O O Th O Th", "tags": "0101000011111101111111011001100100101110100001111000001000010100110100101212211221211221122211122111212111112212111122111222121212212212221212221111111111111111111111", "positions_angstrom": [[3.743, 9.258, 7.588], [5.538, 4.161, 11.035], [0.996, 9.025, 6.746], [4.898, 3.842, 14.485], [5.669, 6.847, 7.754], [3.729, 0.395, 7.801], [1.188, 6.043, 6.427], [9.689, 3.949, 6.196], [8.733, 0.247, 10.757], [4.674, 0.168, 13.364], [0.534, 8.036, 13.469], [8.733, 1.456, 9.672], [0.972, 9.0, 10.868], [1.841, 5.188, 10.865], [6.398, 7.084, 9.179], [6.112, 10.117, 11.111], [6.585, 1.606, 12.745], [10.344, 7.037, 14.546], [0.38, 4.645, 10.198], [1.791, 1.669, 14.673], [9.5, 5.91, 13.794], [1.415, 4.924, 12.382], [3.985, 4.706, 6.548], [10.28, 0.258, 15.565], [5.425, 0.814, 11.986], [5.349, 4.508, 5.623], [6.988, 3.467, 7.456], [8.945, 2.79, 10.538], [4.36, 1.816, 11.267], [10.188, 5.199, 8.861], [9.614, 4.097, 7.823], [0.5, 0.08, 12.964], [8.946, 6.193, 9.146], [3.477, 3.138, 6.787], [1.944, 6.741, 10.258], [4.702, 2.614, 8.868], [5.476, 4.821, 15.661], [7.705, 9.627, 11.248], [4.396, 3.215, 10.369], [4.295, 1.884, 7.484], [6.475, 4.985, 12.094], [2.595, 9.152, 6.439], [4.532, 5.652, 7.799], [8.241, 4.316, 5.49], [0.747, 9.041, 8.357], [3.038, 4.149, 10.371], [3.676, 9.466, 13.865], [8.124, 8.31, 10.416], [2.736, 9.157, 12.618], [8.18, 1.117, 6.452], [0.695, 7.567, 6.08], [9.844, 1.242, 8.461], [0.072, 10.287, 6.258], [0.232, 5.026, 5.609], [9.862, 2.316, 13.787], [2.716, 5.594, 6.023], [6.854, 4.629, 6.305], [5.634, 1.477, 6.672], [7.288, 1.22, 8.863], [7.387, 4.08, 13.072], [9.772, 1.103, 6.81], [0.325, 1.101, 14.226], [5.046, 8.304, 7.251], [3.22, 8.6, 8.981], [7.674, 5.71, 11.177], [7.754, 6.822, 9.991], [6.85, 6.189, 6.815], [1.705, 8.285, 9.591], [0.929, 5.877, 8.038], [10.278, 2.436, 6.012], [1.119, 9.178, 12.473], [7.044, 1.832, 7.367], [6.764, 10.475, 19.352], [3.146, 3.098, 22.497], [5.717, 8.74, 18.867], [1.898, 6.59, 24.083], [6.001, 4.845, 24.507], [9.653, 4.784, 20.827], [8.606, 10.027, 16.516], [0.751, 4.841, 24.51], [1.898, 3.092, 24.083], [4.344, 1.352, 20.914], [8.396, 3.092, 22.498], [9.524, 1.189, 20.822], [4.07, 10.482, 18.739], [9.81, 8.34, 22.979], [7.148, 3.093, 24.084], [5.841, 6.268, 12.836], [3.11, 3.031, 20.392], [0.753, 8.341, 24.504], [4.56, 8.344, 22.979], [5.675, 10.094, 22.694], [6.784, 5.186, 20.907], [8.052, 3.268, 17.595], [4.366, 3.143, 18.909], [0.753, 1.343, 24.506], [8.395, 6.596, 22.497], [2.019, 3.217, 16.746], [9.714, 8.289, 20.776], [8.214, 6.574, 16.972], [3.194, 4.846, 24.456], [8.286, 6.345, 20.372], [0.424, 6.589, 22.694], [9.176, 4.758, 16.61], [7.261, 8.094, 20.123], [9.914, 3.018, 18.435], [8.452, 9.925, 20.295], [6.917, 2.968, 19.159], [0.426, 3.093, 22.693], [3.144, 10.092, 22.496], [7.394, 5.516, 18.48], [9.81, 4.841, 22.98], [4.777, 8.553, 17.133], [4.857, 6.645, 19.028], [2.991, 10.278, 20.402], [4.414, 8.533, 20.704], [8.445, 1.346, 24.455], [1.897, 10.091, 24.081], [0.462, 8.272, 18.981], [4.047, 4.916, 20.807], [1.897, 8.521, 20.382], [9.811, 1.343, 22.98], [6.002, 1.343, 24.509], [7.146, 6.594, 24.082], [10.377, 2.953, 20.316], [3.195, 8.343, 24.454], [3.281, 6.838, 20.268], [3.194, 1.345, 24.449], [7.959, 1.464, 16.744], [8.442, 4.844, 24.452], [4.56, 4.844, 22.98], [1.76, 1.433, 20.145], [8.446, 8.343, 24.456], [8.394, 10.094, 22.498], [5.703, 4.71, 19.388], [5.674, 3.093, 22.695], [3.145, 6.593, 22.497], [6.003, 8.346, 24.506], [1.66, 9.183, 17.625], [0.422, 10.092, 22.694], [9.533, 9.754, 18.523], [4.562, 1.343, 22.978], [7.148, 10.093, 24.084], [5.674, 6.595, 22.692], [0.819, 4.797, 17.513], [7.874, 9.135, 12.769], [4.251, 1.544, 15.923], [6.615, 6.061, 15.641], [3.119, 3.135, 15.061], [6.366, 3.692, 16.486], [4.141, 5.465, 16.32], [7.423, 8.393, 17.41], [2.035, 6.654, 18.593], [5.523, 1.493, 19.245], [9.716, 6.724, 18.482], [3.119, 7.538, 16.414], [4.526, 8.171, 14.332], [6.26, 1.754, 14.89], [7.099, 10.046, 15.223], [2.404, 0.756, 16.796], [2.781, 9.669, 15.209], [0.955, 6.533, 15.677], [9.155, 7.848, 15.489], [9.561, 4.023, 12.384], [1.514, 4.053, 19.746], [6.765, 7.859, 14.087]]}, "structure_after_r2SCAN": {"cell_angstrom": [10.5, 10.5, 30.0], "elements": "Si O Si O Si O Si Si O O O Si O Si O O O Si O O O O Si O Si O O O O Si O O O O O O Si Si Si Si Si O O O O O Si O O O O O O O O O Si O O O Si Si O O O Si O Si O O Si Si O O Hf Hf O O Hf O Hf O O O O Hf Hf O Hf O Hf O O Hf O O O O O Hf O Hf O O O O Hf O O O O Hf O O Hf O O Hf Hf O O Hf O Hf Hf O Hf O O O Hf O O O Hf O O O O O O Hf Hf O Th O O O Mg O O O O Mg O Th O Th O Th O O O Th O Th", "tags": "0101000011111101111111011001100100101110100001111000001000010100110100101212211221211221122211122111212111112212111122111222121212212212221212221111111111111111111111", "positions_angstrom": [[3.743, 9.258, 7.588], [5.453, 4.273, 11.082], [0.996, 9.025, 6.746], [4.805, 4.342, 14.152], [5.669, 6.847, 7.754], [3.729, 0.395, 7.801], [1.188, 6.043, 6.427], [9.689, 3.949, 6.196], [8.748, 0.269, 10.718], [4.857, 0.098, 13.15], [0.708, 8.381, 13.334], [8.732, 1.494, 9.66], [0.869, 9.058, 10.752], [1.891, 5.217, 10.873], [6.398, 7.084, 9.179], [6.111, 10.144, 10.872], [6.63, 1.716, 12.408], [10.398, 7.352, 14.28], [0.396, 4.726, 10.232], [1.679, 2.004, 14.204], [9.705, 6.158, 13.482], [1.607, 4.828, 12.407], [3.985, 4.706, 6.548], [10.324, 0.588, 15.376], [5.468, 0.848, 11.758], [5.349, 4.508, 5.623], [6.988, 3.467, 7.456], [8.944, 2.858, 10.483], [4.31, 1.872, 11.226], [10.188, 5.199, 8.861], [9.614, 4.097, 7.823], [0.172, 0.364, 12.712], [8.946, 6.193, 9.146], [3.477, 3.138, 6.787], [1.943, 6.785, 10.3], [4.702, 2.614, 8.868], [5.401, 5.246, 15.372], [7.692, 9.652, 11.15], [4.387, 3.281, 10.338], [4.295, 1.884, 7.484], [6.366, 5.172, 12.132], [2.595, 9.152, 6.439], [4.532, 5.652, 7.799], [8.241, 4.316, 5.49], [0.747, 9.041, 8.357], [3.023, 4.188, 10.252], [3.501, 9.777, 13.557], [8.169, 8.321, 10.378], [2.568, 9.924, 12.301], [8.18, 1.117, 6.452], [0.695, 7.567, 6.08], [9.844, 1.242, 8.461], [0.072, 10.287, 6.258], [0.232, 5.026, 5.609], [9.615, 2.565, 13.711], [2.716, 5.594, 6.023], [6.854, 4.629, 6.305], [5.634, 1.477, 6.672], [7.288, 1.22, 8.863], [7.262, 4.219, 13.128], [9.772, 1.103, 6.81], [0.19, 1.395, 13.98], [5.046, 8.304, 7.251], [3.22, 8.6, 8.981], [7.631, 5.71, 11.156], [7.757, 6.84, 9.984], [6.85, 6.189, 6.815], [1.696, 8.299, 9.574], [0.929, 5.877, 8.038], [10.278, 2.436, 6.012], [0.99, 9.559, 12.263], [7.044, 1.832, 7.367], [6.842, 10.878, 18.842], [3.158, 3.505, 22.09], [5.765, 9.133, 18.332], [1.91, 6.997, 23.676], [6.013, 5.252, 24.1], [9.66, 5.196, 20.43], [8.592, 10.481, 16.253], [0.763, 5.248, 24.103], [1.91, 3.5, 23.676], [4.376, 1.727, 20.496], [8.408, 3.499, 22.09], [9.551, 1.586, 20.433], [4.199, 10.79, 18.298], [9.822, 8.748, 22.572], [7.16, 3.5, 23.677], [5.848, 6.564, 12.742], [3.136, 3.402, 19.976], [0.765, 8.748, 24.096], [4.572, 8.752, 22.572], [5.687, 10.501, 22.287], [6.753, 5.626, 20.486], [8.039, 3.708, 17.258], [4.368, 3.509, 18.482], [0.765, 1.75, 24.099], [8.407, 7.003, 22.09], [2.007, 3.639, 16.228], [9.718, 8.688, 20.4], [8.261, 6.955, 16.564], [3.206, 5.253, 24.048], [8.284, 6.756, 19.95], [0.436, 6.996, 22.287], [9.188, 5.14, 16.24], [7.265, 8.513, 19.7], [9.903, 3.409, 18.066], [8.456, 10.32, 19.896], [6.916, 3.389, 18.829], [0.438, 3.5, 22.286], [3.156, 10.499, 22.088], [7.413, 5.913, 18.098], [9.822, 5.248, 22.573], [4.984, 8.91, 16.47], [4.833, 7.126, 18.589], [3.056, 10.625, 19.957], [4.434, 8.94, 20.328], [8.457, 1.753, 24.048], [1.909, 10.498, 23.673], [0.488, 8.67, 18.649], [4.06, 5.313, 20.378], [1.912, 8.905, 20.072], [9.823, 1.75, 22.572], [6.014, 1.75, 24.102], [7.158, 7.001, 23.675], [10.372, 3.357, 19.933], [3.207, 8.75, 24.047], [3.297, 7.255, 19.89], [3.206, 1.752, 24.041], [7.971, 1.924, 16.419], [8.454, 5.251, 24.045], [4.572, 5.251, 22.573], [1.834, 1.786, 19.66], [8.458, 8.75, 24.048], [8.406, 10.502, 22.091], [5.704, 5.128, 18.955], [5.686, 3.5, 22.288], [3.157, 7.0, 22.09], [6.015, 8.753, 24.099], [1.749, 9.661, 17.412], [0.434, 10.499, 22.286], [9.56, 10.145, 18.182], [4.574, 1.75, 22.571], [7.16, 10.5, 23.677], [5.686, 7.002, 22.285], [0.827, 5.163, 17.146], [7.752, 9.221, 12.691], [4.237, 1.989, 15.365], [6.604, 6.441, 15.356], [2.926, 3.595, 14.332], [6.283, 4.116, 16.21], [4.129, 5.939, 16.092], [7.462, 8.78, 17.014], [2.0, 7.046, 18.265], [5.576, 1.88, 18.839], [9.721, 7.123, 18.118], [3.069, 7.972, 16.141], [4.02, 8.286, 13.896], [6.343, 2.253, 14.504], [7.117, 10.529, 14.948], [2.472, 1.301, 16.395], [2.766, 10.102, 14.955], [1.002, 6.853, 15.434], [9.233, 8.166, 15.175], [9.482, 4.239, 12.264], [1.526, 4.409, 19.352], [6.34, 8.41, 14.067]]}, "run_times": ["melt and quench of 2 cells with the learned potential PET-MAD, 64 runs (166 atoms): 3,061 to 6,061 s each on 4 vCPUs (AMD EPYC, Intel Xeon).", "r²SCAN relaxation, 127 runs (166 atoms): 162 to 914 s each on 16 vCPUs (AMD EPYC, Intel Xeon).", "HSE06 single point, 4 runs (166 atoms): 492 to 948 s each on 16 vCPUs (AMD EPYC, Intel Xeon)."]}